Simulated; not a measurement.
{"formula": "Tl2FeRhO6", "space_group": "R3", "property": "magnetic ground state among collinear orders", "method": {"name": "r²SCAN+U (U = 2.5 eV on Fe)", "program": "dft", "known_error": "On oxides and halides with a U in our tests, it told rightly whether a magnet has a net moment or is an antiferromagnet in 158 of 184, missed measured ordered moments by 0.3 μB on average, and gave an order to 10 of 11 that really have none. Its competing phases and elements may have used any of our builds. Put on one zero, their energies agreed within 0.13 meV per atom in nine of ten, but about one magnetic run in fifty ended in another state."}, "notes": ["The moments are spins alone, and a site's is that within a sphere whose radius is about 0.4 of its atom's shortest bond.", "A label such as O1 counts that element's sites, in the structure's order.", "The values with spin–orbit coupling rest on a further run, with no atom moved and the spins started along c. All the others leave it out."], "caution": "Some of these results are doubtful; see the notes after them.", "structure": {"cell": {"a": 5.485, "c": 13.512}, "sites": [["Tl", "3a", 0, 0, 0], ["Tl", "3a", 0, 0, 0.4935], ["Fe", "3a", 0, 0, 0.2331], ["Rh", "3a", 0, 0, 0.7282], ["O", "9b", 0.0652, 0.3439, 0.8058], ["O", "9b", 0.0656, 0.7212, 0.3062]], "relaxed_in": "r²SCAN+U (U = 2.5 eV on Fe)", "starting_structure": "a calculated one from the Alexandria database"}, "values": {"magnetic_order": "antiferromagnetic", "kind_of_order_is_decided_in_this_method": true, "net_moment_μB_per_formula_unit": 0.0, "site_moments_μB": {"Fe": [3.95, -3.95], "O1": [0.05, -0.05], "O2": [0.08, -0.08]}, "with_spin_orbit": {"sizes_of_spin_moments_μB": {"Fe": 3.95}}, "without_it_on_the_same_k_points": {"sizes_of_spin_moments_μB": {"Fe": 3.95}}, "list_of_orders": [{"order": "the ground state's order (spins opposed in 2/3 of the Fe–Fe pairs at 5.48 Å and 1/3 at 5.51 Å)", "energy_meV_per_magnetic_atom": -10.3}, {"order": "spins opposed in none of the Fe–Fe pairs at 5.48 Å and all at 5.51 Å", "energy_meV_per_magnetic_atom": -6.3}, {"order": "parallel spins", "energy_meV_per_magnetic_atom": 0}, {"order": "spins opposed in 2/3 of the Fe–Fe pairs at 5.48 Å and 2/3 at 5.51 Å", "energy_meV_per_magnetic_atom": 1.1}]}, "ground_state": {"method": "r²SCAN+U", "program": "dft", "energy_above_hull_meV_per_atom": 62}, "notes_on_the_results": {"notes": ["By their coarse meshes of k-points, the list's energies can be several meV off.", "Spins are opposed in 2/3 of the Fe–Fe pairs at 5.48 Å and in 1/3 at 5.51 Å. The spins form alternating (101) layers, 4.5 Å apart.", "This is the lowest state found from nine collinear starts. The list's distances and energies, per Fe, are from rougher runs with fewer k-points, on the structure relaxed from parallel spins. With the full k-points, and relaxed only where that promised a gain, this state lies 10.3 meV per Fe below parallel spins. Relaxing this order promised next to no gain, so its structure is the one to which the parallel start relaxed. The list leaves out the state without moments, which lies at +2430.", "The electrons with a U may settle in several states, and this is the lowest that a search found in this cell.", "The crystal comes out as a metal with its U, which suits insulators: a U favours moments, and an order of charges or orbitals that would open a gap can be missed."]}}